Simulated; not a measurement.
{"formula": "SrZnSn(PO4)2", "space_group": "P-1", "property": "point defect", "of": {"defect": "F on O's site", "site": ["O", "2i", 0.1704, 0.4918, 0.3937]}, "method": {"name": "HSE06 supercell at one k-point, with the atoms held where r²SCAN left them after a search in PBEsol, and corrected for its size", "program": "VASP 6.6.1, with our DFT code for the band gap and the permittivities, and pydefect 0.10.1 for the correction"}, "notes": ["VASP then ran HSE06 on four of the defect's structures and on the perfect cell, with the atoms held. Those are the states that were stable in r²SCAN or might become so, and the hybrid hasn't tested any other charge. The valence-band top is the perfect cell's highest level, moved by r²SCAN's step from its k-point to the true top, and the gap of 4.5 eV is HSE06's by our DFT code. These values leave out spin–orbit coupling, which hardly changes the ground state's gap.", "Only the nearest neighbours are listed, so longer bonds may be left out.", "The remaining notes are on the crystal's structure and ground state.", "The gap in r²SCAN is typically 20 to 30% too narrow, by our tests."], "caution": "Some of these results are doubtful; see the notes after them.", "structure": {"cell": {"a": 5.343, "b": 8.291, "c": 9.474, "alpha": 109.89, "beta": 106.34, "gamma": 93.36}, "sites": [["Sr", "2i", 0.1144, 0.2622, 0.5089], ["Zn", "2i", 0.399, 0.6959, 0.8895], ["Sn", "2i", 0.0083, 0.8383, 0.1144], ["P", "2i", 0.1807, 0.5184, 0.245], ["P", "2i", 0.4513, 0.9776, 0.7365], ["O", "2i", 0.0516, 0.6052, 0.9014], ["O", "2i", 0.1328, 0.7083, 0.2697], ["O", "2i", 0.1704, 0.4918, 0.3937], ["O", "2i", 0.2441, 0.0419, 0.6331], ["O", "2i", 0.3048, 0.8215, 0.7501], ["O", "2i", 0.3061, 0.0676, 0.3169], ["O", "2i", 0.4473, 0.4982, 0.2125], ["O", "2i", 0.4055, 0.8735, 0.0958]], "relaxed_in": "r²SCAN", "starting_structure": "a calculated one from the Alexandria database"}, "values": {"host_band_gap_eV": 4.52, "stable_charges": [1, -1], "transition_levels": [{"charges": "+1/-1", "above_valence_band_eV": 3.1, "below_conduction_band_eV": 1.43}]}, "ground_state": {"method": "r²SCAN", "program": "our DFT code", "energy_above_hull_meV_per_atom": 38, "magnetic_order": "none"}, "notes_on_the_results": {"notes": ["Charges from +1 to −1 were calculated, in a supercell of 52 atoms whose images lie 9.5 Å apart. There, at one mean-value k-point, away from Γ, VASP relaxed 13 defect structures with PBEsol, and then, with r²SCAN, the best at each charge that the defect held. A relaxation stops, often at its first step in the second functional, once it is predicted to gain under 4 meV more in the first or 8 meV in the second, and that gain is counted. One that runs out of steps may have up to 50 meV left. The size correction (after Kumagai and Oba) uses a static permittivity of 6.6 to 11.1 by axis. Of three sites it is on the one that is lowest at a charge of +1, by 0.33 and 0.49 eV in PBEsol. Its other charges were started only there, and on another site its levels may differ. Of the eight sites that O has, only three were calculated.", "As the Fermi level rises through the gap, the defect's charge goes from +1 to −1. (+1/−1) lies 3.10 eV above the valence-band top and 1.43 eV below the conduction-band bottom. It takes more than one electron at once (negative U), and there the charge 0 lies 0.38 eV higher.", "Counting from the valence-band top, the study from r²SCAN's energies, in the same gap, has (+1/0) at 2.93 eV; (0/−1) at 2.99 eV. That study's energy at a charge of 0 isn't plain r²SCAN's, whose self-interaction tends to spread a carrier. The trapped electron's energy is taken from its orbital, as calculated in the same structure without that carrier.", "At a charge of +1, it has 1 P at 1.62 Å, where O had 1 P at 1.51 Å. At a charge of −1, it has 1 Zn at 2.03 Å and 2 Sr at 2.41 to 2.50 Å, where O had 1 P at 1.51 Å and 1 Sr at 2.54 Å (of which 1 P is now 3.21 Å away), and lies 0.6 Å off the site, and one P atom has moved 1.5 Å away from the defect's site.", "With self-interaction taken out, the study in r²SCAN traps an electron 1.59 eV from the conduction-band bottom, at a charge of 0. Methods can differ by half an eV or more on such a carrier, even on one structure.", "HSE06 often makes so wide a gap too narrow, by a few tenths of an eV or, in the widest, by over 2 eV, so levels may lie further from one edge or both than is given, and one just inside the true gap may be missed."], "on_the_method": {"known_error": "Twenty donors' levels were 0.13 eV from measured ones on average, but the eight deeper than 0.1 eV were 0.3 off and the worst 1.2."}}, "run_times": {"this_property": ["Our DFT code, r²SCAN single point (26 atoms, 36 k-points): 8 s on 16 vCPUs (Intel Xeon).", "Our DFT code, HSE06 single point with band energies (26 atoms, 16 k-points, bands at 2 k-points): 76 s on 16 vCPUs (AMD EPYC).", "Our DFT code, r²SCAN single point with band energies (26 atoms, 54 k-points, bands at 4 k-points): 6 s on 16 vCPUs (AMD EPYC).", "Our DFT code, r²SCAN DFPT Γ-point phonons, permittivity and Born charges with their ground state (26 atoms, 36 k-points, further k-points of its own for the field's response): 1.9 min on 16 vCPUs (Intel Xeon).", "pydefect, finite-size charge corrections, 18 runs: 2 to 3 s each on 4 vCPUs, summing to 44 s.", "Its runs, timed or not, include those on the perfect crystal, and the semilocal search for the defect's structures."]}}